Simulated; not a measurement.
{"formula": "In0.25Ga0.75Se", "space_group": "R3m", "property": "random alloy", "of": {"alloy": "In1-xGaxSe", "x": 0.75}, "method": {"name": "r²SCAN+rVV10 on a special quasirandom cell of 96 atoms, at 0 K and without the entropy of mixing; the gap is HSE06's without spin–orbit coupling, self-consistent on one k-point, plus what a dense mesh adds in the end members, and with degenerate band edges averaged", "program": "The DFT code, and icet 4.0 for the arrangement", "known_error": "In our tests on 150 semiconductors to which it gave 1 to 4 eV, HSE06 missed the measured gap by 0.3 eV on average, and was up to about 1 eV too narrow in ionic ones; in 15 alloys, mostly of tetrahedral semiconductors, its bowing was 0.2 eV off on average."}, "notes": ["The gap with spin–orbit coupling is HSE06's, less the 0.02 eV that the coupling takes from the end members' gaps in r²SCAN+rVV10, in proportion.", "The distances are means over each shared site's 4 nearest atoms.", "In is spread evenly over 2 kinds of site, though real atoms may prefer one.", "The formation energy is relative to α-Ga, fcc In and trigonal Se.", "Our list of phases has no other structure of this formula, so none was compared.", "Coordinates of k are in the reciprocal axes of the conventional cell."], "structure": {"cell": {"a": 3.82, "c": 24.459}, "sites": [[{"In": 0.25, "Ga": 0.75}, "3a", 0, 0, 0], [{"In": 0.25, "Ga": 0.75}, "3a", 0, 0, 0.1031], ["Se", "3a", 0, 0, 0.285], ["Se", "3a", 0, 0, 0.4848]], "relaxed_in": "r²SCAN+rVV10", "starting_structure": "one between the relaxed InSe and GaSe, both begun in the structure of InSe, which is a calculated one from the Materials Project"}, "values": {"band_gap_eV": 1.62, "band_gap_with_spin_orbit_eV": 1.6, "gap_type": "direct", "valence_top_at": "zone-boundary point k = (0, 0, 1.5)", "conduction_bottom_at": "zone-boundary point k = (0, 0, 1.5)", "gaps_to_the_conduction_edge_at_other_points_eV": {"zone-boundary point k = (0.5, 0, 0.5)": 1.89, "zone-boundary point k = (0, 0.5, 1)": 1.93}, "bowing_at_this_x_eV": 0.26, "end_members_gaps_in_this_structure_eV": {"InSe": 1.15, "GaSe": 1.85}, "mixing_energy_meV_per_atom": 10.5, "interaction_parameter_eV_per_shared_site": 0.112, "formation_energy_eV_per_atom": -0.66, "density_g_per_cm3": 5.16, "volume_Å3_per_atom": 25.76, "volume_above_vegards_law_percent": 0.2, "mean_nearest_neighbour_distances_Å": {"In–In": 2.74, "In–Ga": 2.59, "In–Se": 2.63, "Ga–Ga": 2.45, "Ga–Se": 2.46}}, "ground_state": {"method": "r²SCAN+rVV10", "program": "dft", "energy_above_hull_meV_per_atom": 10}, "notes_on_the_results": {"notes": ["The structure is the supercell's average, in InSe's symmetry, and the atoms lie up to 0.27 Å from its sites. A learned potential took the relaxation's first steps, and DFT finished it."]}, "run_times": {"this_property": ["r²SCAN+rVV10 single point, 5 runs (4 atoms): from 8 s (192 k-points) to 13 s (100 k-points, spin-polarised) on 4 vCPUs (AMD EPYC), summing to 52 s.", "r²SCAN+rVV10 relaxation, 6 runs (4 atoms): from 12 s (64 k-points, 4 steps) to 43 s (392 k-points, 5 steps) on 4 vCPUs (AMD EPYC), summing to 2.4 min.", "r²SCAN+rVV10 relaxation (96 atoms, 2×2×2 k-mesh, 6 steps): 51 min on 16 vCPUs (AMD EPYC).", "r²SCAN+rVV10 single point with band energies, 7 runs (4 atoms): from 4 s (100 k-points, bands at 12 k-points) to 13 s (242 k-points, bands at 150 k-points) on 4 vCPUs (AMD EPYC), summing to 48 s.", "r²SCAN+rVV10 single point with band energies (96 atoms, 1 k-point, bands at 5 k-points): 7.4 min on 16 vCPUs (Intel Xeon).", "The learned potential PET-MAD, first guess at the structure, which DFT may not use (4 atoms): 14 s on 4 vCPUs (Intel Xeon).", "The learned potential PET-MAD, relaxations of the shaken end members, with the choice of their supercell (96 atoms): 62 s on 4 vCPUs (Intel Xeon).", "HSE06 single point with band energies, 4 runs (4 atoms, bands at 3 k-points): from 18 s (24 k-points) to 71 s (196 k-points) on 16 vCPUs (AMD EPYC), summing to 2.9 min.", "icet and the learned potential PET-MAD, search for a special quasirandom structure, and its relaxation to start DFT from (96 atoms): 44 s on 4 vCPUs (Intel Xeon).", "r²SCAN+rVV10+SOC single point with band energies, 2 runs (4 atoms, 24 k-points, bands at 3 k-points): 14 to 17 s each on 4 vCPUs (AMD EPYC).", "HSE06 single point with unfolded bands (96 atoms, 1 k-point, bands at 3 k-points): 28 min on 32 vCPUs (AMD EPYC).", "Together these used 32 vCPU-hours.", "Its runs, timed or not, include those on its pure end members."]}}